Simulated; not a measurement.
{"formula": "Rb2Re3Se6", "space_group": "C2/c", "property": "spin–orbit splittings at the band edges", "method": {"name": "r²SCAN with spin–orbit coupling", "program": "dft", "known_error": "In our tests on 11 semiconductors with no atom heavier than tellurium, r²SCAN's split-off energies were typically 5% under the measured ones (in Carrier and Wei, arXiv:cond-mat/0403409), while its gaps are usually too narrow, and its spin splittings have had only one test against measurement (Sakano et al., arXiv:1205.3005)."}, "notes": ["The bands, and so the gap, were made self-consistent with spin–orbit coupling, with no atom moved.", "The crystal has an inversion, which with time reversal keeps every level twofold, so no band's spins are split.", "Coordinates of k are in the reciprocal axes of the conventional cell.", "The remaining notes are on the crystal's structure and ground state.", "The gap in r²SCAN+rVV10 is typically 20 to 30% too narrow, by our tests."], "values": {"r²SCAN_gap_without_the_coupling_eV": 1.31, "r²SCAN_gap_with_the_coupling_eV": 1.27, "valence_top_at": "zone-boundary point k = (1, 0, 0)", "conduction_bottom_at": "zone-boundary point k = (1, 0, 0)", "valence_spin_splitting_meV": 0, "valence_spin_splitting_coefficient_α_eV_Å": 0, "conduction_spin_splitting_meV": 0, "conduction_spin_splitting_coefficient_α_eV_Å": 0}, "structure": {"cell": {"a": 17.619, "b": 10.094, "c": 12.435, "beta": 91.3}, "sites": [["Rb", "4e", 0, 0.1258, 0.25], ["Rb", "4e", 0, 0.7241, 0.25], ["Rb", "8f", 0.1096, 0.2456, 0.0187], ["Re", "8f", 0.1604, 0.3433, 0.4765], ["Re", "8f", 0.2096, 0.1737, 0.6228], ["Re", "8f", 0.2114, 0.111, 0.4163], ["Se", "8f", 0.0339, 0.4634, 0.4207], ["Se", "8f", 0.0866, 0.1299, 0.5168], ["Se", "8f", 0.1502, 0.0774, 0.7978], ["Se", "8f", 0.163, 0.4035, 0.6727], ["Se", "8f", 0.1672, 0.2826, 0.2799], ["Se", "8f", 0.24, 0.4539, 0.9376]], "relaxed_in": "r²SCAN+rVV10", "starting_structure": "a calculated one from the Materials Project"}, "ground_state": {"method": "r²SCAN+rVV10", "program": "dft", "energy_above_hull_meV_per_atom": 0, "magnetic_order": "none"}, "notes_on_the_results": {"notes": ["Without the coupling, neither edge is a threefold level that lies clear of the other bands, so no split-off energy is given."]}, "run_times": {"this_property": ["r²SCAN single point, 2 runs (44 atoms): 14 s (16 k-points) and 38 s (36 k-points) on 16 vCPUs (Intel Xeon).", "r²SCAN single point with band energies, 2 runs (44 atoms, 16 k-points): 14 s (bands at 5 k-points) and 66 s (bands at 32 k-points) on 16 vCPUs.", "r²SCAN+SOC single point with band energies (44 atoms, 16 k-points, with a search for the band edges over many further k-points): 88 s on 16 vCPUs (AMD EPYC).", "Together these used 59 vCPU-minutes."]}}